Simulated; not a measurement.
{"formula": "ZrSnO3", "space_group": "R-3", "property": "phonon spectrum", "method": {"name": "harmonic phonons by finite displacements in r²SCAN+rVV10", "program": "The DFT code for the forces and phonopy 4.13 for the interpolation, with our own scripts for the force constants and sums", "known_error": "In our tests of r²SCAN on insulators without moments, the highest optical frequency at Γ, without any longitudinal shift, was typically 1.3% from the measured one (91 crystals) and the entropy at 298 K 1.2% (62), with nine in ten within about 6 and 4%, but one soft polar mode was 30% too low."}, "notes": ["The force constants are from frozen waves at 4 distinct wavevectors, on a superlattice that is at least 10 Å across.", "The LO–TO splitting is from Born charges and ε∞ found by perturbation theory with r²SCAN.", "The optical frequencies at Γ are without the shift of the longitudinal modes.", "The sums over the modes are given whether or not the crystal survives to each temperature, and leave out anharmonicity and thermal expansion.", "An instability between the calculated wavevectors could be missed, as could a weak one to a uniform strain.", "The Debye temperature is that of a Debye spectrum with the same mean frequency, and can lie far from the usual one, which rests on the sound waves.", "Wavevectors q are in the reciprocal axes of the conventional cell.", "The values leave out spin–orbit coupling.", "The remaining notes are on the crystal's structure and ground state.", "The gap in r²SCAN+rVV10 is typically 20 to 30% too narrow, by our tests."], "caution": "Some of these results are doubtful; see the notes after them.", "values": {"has_imaginary_modes": false, "highest_frequency_cm-1": 678, "optical_frequencies_at_gamma_cm-1": [88, 118, 118, 159, 177, 177, 177, 198, 198, 252, 252, 306, 318, 318, 339, 403, 403, 403, 451, 451, 459, 459, 495, 495, 513, 611, 674], "highest_longitudinal_frequency_at_gamma_cm-1": 677, "frequencies_at_zone_boundary_cm-1": {"q = (0, 0, 3/2)": [22, 22, 35, 88, 115, 115, 160, 177, 177, 187, 198, 198, 252, 252, 295, 319, 319, 346, 403, 403, 403, 451, 451, 461, 461, 492, 492, 611, 675, 676], "q = (0, 1/2, 1)": [42, 89, 97, 107, 115, 117, 125, 155, 157, 199, 205, 219, 268, 282, 282, 290, 331, 365, 381, 413, 423, 427, 453, 456, 460, 479, 550, 598, 643, 665], "q = (1/2, 0, 1/2)": [45, 83, 96, 109, 113, 119, 128, 154, 157, 199, 208, 220, 263, 280, 282, 292, 328, 364, 384, 412, 423, 425, 453, 455, 459, 479, 572, 593, 643, 667]}, "dispersion_cm-1": {"(ζ, 0, 0)": {"ζ = 0": [0, 0, 0, 88, 118, 118, 159, 177, 177, 179, 198, 198, 252, 306, 315, 318, 318, 339, 403, 403, 451, 451, 452, 459, 495, 495, 513, 611, 647, 674], "ζ = 3/4*": [30, 57, 94, 97, 114, 123, 133, 164, 174, 185, 197, 206, 254, 291, 296, 310, 328, 351, 387, 417, 430, 440, 450, 452, 471, 490, 521, 626, 629, 671], "ζ = 3/2": [42, 89, 97, 107, 115, 117, 125, 155, 157, 199, 205, 219, 268, 282, 282, 290, 331, 365, 381, 413, 423, 427, 453, 456, 460, 479, 550, 598, 643, 665]}, "(ζ, ζ, 0)": {"ζ = 0": [0, 0, 0, 88, 118, 118, 159, 177, 177, 179, 198, 198, 252, 306, 315, 318, 318, 339, 403, 403, 451, 451, 452, 459, 495, 495, 513, 611, 647, 674], "ζ = 1/3*": [70, 72, 87, 100, 103, 128, 138, 141, 143, 196, 239, 240, 269, 270, 283, 285, 319, 369, 376, 406, 416, 432, 448, 452, 467, 479, 567, 582, 657, 657], "ζ = 1/2": [42, 89, 97, 107, 115, 117, 125, 155, 157, 199, 205, 219, 268, 282, 282, 290, 331, 365, 381, 413, 423, 427, 453, 456, 460, 479, 550, 598, 643, 665]}, "(0, 0, ζ)": {"ζ = 0": [0, 0, 0, 88, 118, 118, 159, 177, 177, 192, 198, 198, 252, 252, 306, 318, 318, 339, 403, 403, 403, 451, 451, 459, 459, 495, 495, 611, 674, 677], "ζ = 3/4*": [15, 15, 24, 88, 116, 116, 159, 177, 177, 190, 198, 198, 252, 252, 300, 319, 319, 343, 403, 403, 403, 451, 451, 460, 460, 494, 494, 611, 675, 677], "ζ = 3/2": [22, 22, 35, 88, 115, 115, 160, 177, 177, 187, 198, 198, 252, 252, 295, 319, 319, 346, 403, 403, 403, 451, 451, 461, 461, 492, 492, 611, 675, 676]}}, "density_of_states": {"bin_width_cm-1": 40, "percent_of_modes": [2, 4, 12, 9, 8, 5, 5, 9, 5, 5, 9, 12, 3, 2, 3, 3, 5]}, "mean_frequency_cm-1": 313, "mean_frequency_by_element_cm-1": {"Zr": 221, "Sn": 132, "O": 404}, "debye_temperature_of_the_mean_frequency_K": 600, "widest_gap_cm-1": 9, "branch_groups": [{"branches": 12, "range_cm-1": [0, 243], "kinetic_energy_percent": {"Sn": 47, "Zr": 28, "O": 25}}, {"branches": 5, "range_cm-1": [252, 331], "kinetic_energy_percent": {"O": 59, "Zr": 36}}, {"branches": 13, "range_cm-1": [339, 678], "kinetic_energy_percent": {"O": 93}}], "zero_point_energy_meV_per_atom": 58.2, "vibrational_free_energy_meV_per_atom": {"50 K": 58, "100 K": 56, "200 K": 44, "298 K": 24, "600 K": -73, "1000 K": -259}, "vibrational_entropy_J_per_K_mol_atoms": {"50 K": 2.3, "100 K": 6.6, "200 K": 15.4, "298 K": 22.8, "600 K": 38.2, "1000 K": 50.5}, "isochoric_heat_capacity_J_per_K_mol_atoms": {"50 K": 3.9, "100 K": 9.1, "200 K": 16.5, "298 K": 20.1, "600 K": 23.5, "1000 K": 24.4}, "isochoric_specific_heat_at_298_K_J_per_g_K": 0.389, "mean_on_site_force_constant_N_per_m": {"Zr": 357, "Sn": 159, "O": 175}, "rms_displacement_along_one_axis_at_298_K_Å": null, "rms_displacement_along_one_axis_at_0_K_Å": null, "rms_displacement_by_axis_at_298_K_Å": null}, "structure": {"cell": {"a": 5.425, "c": 20.283}, "sites": [["Zr", "6c", 0, 0, 0.1677], ["Sn", "6c", 0, 0, 0.392], ["O", "18f", 0.0017, 0.3425, 0.5542]], "relaxed_in": "r²SCAN+rVV10", "starting_structure": "a calculated one from the Alexandria database"}, "ground_state": {"method": "r²SCAN+rVV10", "program": "dft", "energy_above_hull_meV_per_atom": 165, "magnetic_order": "none"}, "notes_on_the_results": {"notes": ["No mode is imaginary at the wavevectors that were calculated. Between them the interpolation dips to 6i cm⁻¹ in a few modes, which is probably its own error. Calculated directly at q = (1/8, 0, 1/8), where it gave 4i, the lowest mode is 13 cm⁻¹.", "The zone's boundary is listed only where a wave doubles the cell. The softest mode there has 45% of its kinetic energy on Sn, 36% on Zr and 18% on O, and moves the atoms mostly perpendicular to c.", "The displacements are unsettled and may be far off, and the sums at 50 to 200 K are less sure than the rest, since they rest on the longest waves, which the interpolation makes too soft.", "The dispersion's lines are in the reciprocal axes of the conventional cell, and run from Γ up to the wave that doubles the primitive cell. A point with * is interpolated, which is least sure for the lowest branches, and can make a real mode imaginary. At ζ = 0 the longitudinal modes have their shift for that direction. Here the interpolation may well make the lowest modes too soft."]}, "run_times": {"this_property": ["r²SCAN+rVV10 single point, 2 runs (10 atoms): 15 s (200 k-points) and 25 s (240 k-points) on 4 vCPUs (AMD EPYC).", "r²SCAN+rVV10 single point, 62 runs: from 11 s (10 atoms, 200 k-points) to 2.1 min (80 atoms, 30 k-points) on 16 vCPUs (AMD EPYC), summing to 42 min.", "r²SCAN DFPT permittivity and Born charges with their ground state (10 atoms, 81 k-points, further k-points of its own for the field's response): 10 s on 4 vCPUs (AMD EPYC 9R05).", "phonopy, phonon spectrum and thermal properties from given force constants (10 atoms): 3 s on 4 vCPUs (AMD EPYC).", "phonopy, phonon density of states from given force constants (10 atoms): 2 s on 4 vCPUs (AMD EPYC).", "phonopy, phonon dispersion from given force constants (10 atoms): 2 s on 4 vCPUs (AMD EPYC).", "Together these used 11 vCPU-hours."]}}